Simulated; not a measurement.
{"formula": "ScHfPTe", "space_group": "R3m", "property": "orbital make-up of the electronic states", "method": {"name": "r²SCAN, with Löwdin's projections of the states", "program": "our DFT code", "known_error": "In our tests on 61 crystals, our DFT code and VASP agreed within 0.05 eV on a centre and 1 point on a share nine times in ten, but another choice of orbitals often changes a share by 10 to 60% of itself, and typically moves a centre by 0.1 eV, or by 0.3 for an early metal's d and 0.7 for a metal's p."}, "notes": ["Our DFT code projects the states on free atoms' orbitals, made orthogonal by Löwdin's method, and our own script averages over energy, so counts and shares are approximate.", "A shell's centre is the mean energy of the middle 80% of its filled states, over all its element's atoms, and its marks are the means around their 10% and 90% points. Its count includes its share of the bonds, so a formally empty shell has one too.", "Energies are from the Fermi level, and states are counted down to −17 eV. A shell may have gaps between its marks, so its centre is a mean and needn't be a level. Weight in a distant band can pull a mark far out, and the centre too.", "Densities of states are of both spins, and are converged to about 5%, except beside narrow peaks and in dips. Those at the Fermi level are averaged over about 0.1 eV, so beside a steep edge they take in its tail.", "The rest of the states lies in shells that aren't named, such as most elements' outer s, or in no orbital, as between the atoms. Most metals' empty p shells aren't projected on, so their neighbours' counts and shares take in part of that weight.", "The d shell of Sc is wide enough to take in part of the neighbours' states, so its weight in the filled states and at the Fermi level can be too high.", "These states are calculated without spin–orbit coupling, which would split Hf 5d and Te 5p."], "caution": "The crystal's structure or ground state is in some doubt; see the notes after the results.", "structure": {"cell": {"a": 3.818, "c": 20.276}, "sites": [["Sc", "3a", 0, 0, 0], ["Hf", "3a", 0, 0, 0.2007], ["P", "3a", 0, 0, 0.5981], ["Te", "3a", 0, 0, 0.7698]], "relaxed_in": "r²SCAN", "starting_structure": "a calculated one from the Alexandria database"}, "values": {"filled_shells": {"Sc 3d": {"electrons_per_atom": 2.0, "centre_eV": -2.66, "lower_mark_eV": null, "upper_mark_eV": -0.5}, "Hf 5d": {"electrons_per_atom": 3.2, "centre_eV": null, "lower_mark_eV": null, "upper_mark_eV": -0.6}, "P 3p": {"electrons_per_atom": 3.9, "centre_eV": -4.28, "lower_mark_eV": -6.0, "upper_mark_eV": -2.8}, "Te 5s": {"electrons_per_atom": 1.7, "centre_eV": -12.55, "lower_mark_eV": -13.4, "upper_mark_eV": -10.3}, "Te 5p": {"electrons_per_atom": 4.5, "centre_eV": -4.17, "lower_mark_eV": -6.1, "upper_mark_eV": -2.3}}, "states_at_the_fermi_level_per_eV_per_atom": 0.13, "mean_states_per_eV_per_atom_in_ranges_from_the_fermi_level": {"−1.5 to 0 eV": 0.32, "−0.3 to 0 eV": 0.17, "0 to 0.3 eV": 0.31, "0 to 1.5 eV": 0.67}, "shares_at_the_fermi_level_percent": {"Hf 5d": 51, "Sc 3d": 36, "Te 5p": 4, "P 3p": 3, "the rest": 6}, "states_at_the_fermi_level_per_eV_per_atom_of_its_element": {"Sc 3d": 0.19, "Hf 5d": 0.27, "P 3p": 0.014, "Te 5s": 0.002, "Te 5p": 0.019}}, "ground_state": {"method": "r²SCAN", "program": "our DFT code", "energy_above_hull_meV_per_atom": 100, "magnetic_order": "none"}, "notes_on_the_results": {"notes": ["Part of Hf 5d lies far down, among the s bands, which pull its lower mark down to −9.2 eV, and can pull its centre too, which comes out at −3.57 eV, so neither is given as a value.", "Part of Sc 3d lies far down, among the s bands, which pull its lower mark down to −7.5 eV, so that isn't given as a value.", "Within 1.5 eV of the Fermi level the density of states, per eV and atom and averaged over about 0.1 eV, is highest (0.97) at +1.15 eV. Within 1.5 eV of the Fermi level it is lowest (0.097) at −0.05 eV.", "The remaining notes are on the crystal's structure and ground state.", "The ground state's bands, in r²SCAN, touch or overlap only slightly, and that functional can close a real gap."]}, "run_times": {"this_property": ["Our DFT code, r²SCAN single point with density of states (4 atoms, 11×11×11 k-mesh, 20×20×20 k-mesh for the density of states): 34 s on 16 vCPUs (Intel Xeon)."]}}